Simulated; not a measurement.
{"formula": "Sc6Sb3As2Se", "space_group": "C2/m", "property": "Mössbauer parameters", "of": {"nucleus": "121Sb"}, "method": {"name": "r²SCAN", "program": "dft", "known_error": "In our tests its isomer shifts missed 16 measured ones by 0.5 mm/s on average, and its quadrupole couplings missed 83 measured ones of various elements, three of them Sb's, by 10% in the median."}, "notes": ["The parameters are for atoms at rest. Velocities are for the γ ray of 37.13 keV. The coupling is eQVzz, for the ground level's tabulated quadrupole moment Q of −543 mb (Stone, IAEA, INDC(NDS)-0833, 2021). A site's number counts its element's sites in the structure's order.", "The isomer shift is against InSb, from the density at the nucleus by a straight line that is fitted to the measured shifts of 16 sites. In our tests that line put InSb itself at +0.47 mm/s, and not at zero. How well it ranks similar crystals hasn't been tested.", "Spin–orbit coupling is left out, which can move the gradients at and beside Sb. In our tests it moved some heavy elements' by next to nothing, and Bi's in Bi₂Se₃ by over half."], "caution": "Some of these results are doubtful; see the notes after them.", "values": {"sites": {"Sb1": {"isomer_shift_mm_per_s": 1.35, "quadrupole_coupling_mm_per_s": -0.9, "Vzz_1e21_V_per_m2": 2.06, "asymmetry": 0.57, "Vzz_axis": "at 80° to its shortest bond (to Sc)"}, "Sb2": {"isomer_shift_mm_per_s": 1.34, "quadrupole_coupling_mm_per_s": 0.51, "Vzz_1e21_V_per_m2": -1.15, "asymmetry": 0.69, "Vzz_axis": "at 31° to its shortest bond (to Sc)"}}, "mean_isomer_shift_mm_per_s": 1.34}, "structure": {"cell": {"a": 17.549, "b": 3.997, "c": 8.059, "beta": 103.87}, "sites": [["Sc", "4i", 0.1659, 0, 0.5971], ["Sc", "4i", 0.1718, 0, 0.0719], ["Sc", "4i", 0.4941, 0, 0.253], ["Sb", "2a", 0, 0, 0], ["Sb", "4i", 0.3353, 0, 0.6668], ["As", "4i", 0.3334, 0, 0.1676], ["Se", "2c", 0, 0, 0.5]], "relaxed_in": "r²SCAN", "starting_structure": "a calculated one from the Alexandria database"}, "ground_state": {"method": "r²SCAN", "program": "dft", "energy_above_hull_meV_per_atom": 27, "magnetic_order": "none"}, "notes_on_the_results": {"notes": ["At Sb1, a coarser mesh of k-points changes the quadrupole coupling by 0.05 mm/s.", "At Sb2, a coarser mesh of k-points changes the quadrupole coupling by 0.08 mm/s.", "By Löwdin's projections, Sb1's valence shell holds 1.59 s and 4.06 p electrons, of which the p orbital along the axis of Vzz holds 1.34 electrons, and the two across it 1.36 each on average; Sb2's valence shell holds 1.60 s and 4.08 p electrons, of which the p orbital along the axis of Vzz holds 1.37 electrons, and the two across it 1.35 each on average. These counts move charge from anions to cations, so they compare only between sites with like neighbours, and to about 0.03 electron. In our tests an imbalance of under 0.2 electron followed the gradient poorly. In a few test crystals an s electron was worth about −19 mm/s of shift, and a p electron +1."]}, "run_times": {"this_property": ["r²SCAN single point with electric field gradients, 2 runs (12 atoms): 25 s (405 k-points) and 28 s (756 k-points) on 16 vCPUs.", "r²SCAN single point (12 atoms, 405 k-points): 26 s on 16 vCPUs (AMD EPYC).", "Together these used 21 vCPU-minutes."]}}